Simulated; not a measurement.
{"series": "Ions by the loss of SiH3 from M(SiH3), in the gas", "what_changes": "the central atom, M", "about": "These values are gathered from the members' own records, and the series may have further members that aren't given here. A pair of members is compared in the methods that have both. The methods disagree on it if two put it in opposite orders, each by more than any stated margin, and it's otherwise too close to tell if one is within that margin. Signs are counted likewise. A percentage is null where the mean size is within the margin. Agreement between methods doesn't show that they're right.", "quantities": [{"quantity": "the threshold at 0 K of dissociative attachment, with the electron on what is lost, in eV", "methods_and_checks": ["A threshold is the least energy that an electron has to bring for the parts at rest, with no barrier or resonance calculated, and a negative one means that the step gives out energy. Single points in PySCF, in a triple-zeta basis with diffuse functions (quadruple zeta for CCSD(T)), on ωB97X-D3(BJ) structures, with a shared spin–orbit shift and, unless the value is vertical, zero-point energy. A member may never have been made. Each ion has the lowest form that any start reached. Other isomers weren't searched for, and may lie lower. Thresholds of attachment aren't checked against measurements."], "members": [{"member": "e⁻ + Co(SiH3) → Co + SiH3⁻", "ωB97M-V": 1.23, "PBE0-D3(BJ)": 1.08, "r²SCAN-D4": 1.13, "B2GP-PLYP-D3(BJ)": 1.26, "CCSD(T)": 1.2}, {"member": "e⁻ + Rh(SiH3) → Rh + SiH3⁻", "note": "The doublet of Rh lies too close to its quartet to be sure of its spin. One determinant may give only part of the spin–orbit lowering of the free Rh, so thresholds that produce it may be too high.", "ωB97M-V": 1.47, "PBE0-D3(BJ)": 1.47, "r²SCAN-D4": 1.59, "B2GP-PLYP-D3(BJ)": 1.59, "CCSD(T)": 1.47}, {"member": "e⁻ + Ir(SiH3) → Ir + SiH3⁻", "ωB97M-V": 1.59, "PBE0-D3(BJ)": 1.71, "r²SCAN-D4": 1.87, "B2GP-PLYP-D3(BJ)": 1.89, "CCSD(T)": 1.71}, {"member": "e⁻ + Zn(SiH3) → Zn + SiH3⁻", "ωB97M-V": -0.82, "PBE0-D3(BJ)": -0.64, "r²SCAN-D4": -0.58, "B2GP-PLYP-D3(BJ)": -0.65, "CCSD(T)": -0.81}, {"member": "e⁻ + B(SiH3) → B + SiH3⁻", "note": "B(SiH3) keeps 1 imaginary mode, of up to 205i cm⁻¹, which pushing the atoms that way didn't remove.", "ωB97M-V": 1.13, "PBE0-D3(BJ)": 1.15, "r²SCAN-D4": 1.23, "B2GP-PLYP-D3(BJ)": 1.18, "CCSD(T)": 1.15}, {"member": "e⁻ + Al(SiH3) → Al + SiH3⁻", "ωB97M-V": 1.02, "PBE0-D3(BJ)": 1.04, "r²SCAN-D4": 0.94, "B2GP-PLYP-D3(BJ)": 1.14, "CCSD(T)": 1.05}, {"member": "e⁻ + Ga(SiH3) → Ga + SiH3⁻", "ωB97M-V": 0.82, "PBE0-D3(BJ)": 0.92, "r²SCAN-D4": 0.86, "B2GP-PLYP-D3(BJ)": 1.02, "CCSD(T)": 0.87}, {"member": "e⁻ + In(SiH3) → In + SiH3⁻", "ωB97M-V": 0.62, "PBE0-D3(BJ)": 0.71, "r²SCAN-D4": 0.65, "B2GP-PLYP-D3(BJ)": 0.82, "CCSD(T)": 0.65}, {"member": "e⁻ + Si(SiH3) → Si + SiH3⁻", "ωB97M-V": 1.09, "PBE0-D3(BJ)": 1.2, "r²SCAN-D4": 1.14, "B2GP-PLYP-D3(BJ)": 1.21, "CCSD(T)": 1.1}, {"member": "e⁻ + Ge(SiH3) → Ge + SiH3⁻", "note": "One determinant may give only part of the spin–orbit lowering of the free Ge, so thresholds that produce it may be too high.", "ωB97M-V": 0.91, "PBE0-D3(BJ)": 1.04, "r²SCAN-D4": 1.03, "B2GP-PLYP-D3(BJ)": 1.1, "CCSD(T)": 0.93}, {"member": "e⁻ + Sn(SiH3) → Sn + SiH3⁻", "note": "One determinant may give only part of the spin–orbit lowering of the free Sn, so thresholds that produce it may be too high.", "ωB97M-V": 0.73, "PBE0-D3(BJ)": 0.85, "r²SCAN-D4": 0.82, "B2GP-PLYP-D3(BJ)": 0.93, "CCSD(T)": 0.74}, {"member": "e⁻ + P(SiH3) → P + SiH3⁻", "ωB97M-V": 1.27, "PBE0-D3(BJ)": 1.38, "r²SCAN-D4": 1.35, "B2GP-PLYP-D3(BJ)": 1.35, "CCSD(T)": 1.16}, {"member": "e⁻ + As(SiH3) → As + SiH3⁻", "ωB97M-V": 1.03, "PBE0-D3(BJ)": 1.15, "r²SCAN-D4": 1.17, "B2GP-PLYP-D3(BJ)": 1.16, "CCSD(T)": 0.93}, {"member": "e⁻ + Sb(SiH3) → Sb + SiH3⁻", "ωB97M-V": 0.8, "PBE0-D3(BJ)": 0.92, "r²SCAN-D4": 0.89, "B2GP-PLYP-D3(BJ)": 0.94, "CCSD(T)": 0.69}, {"member": "e⁻ + Bi(SiH3) → Bi + SiH3⁻", "ωB97M-V": 0.62, "PBE0-D3(BJ)": 0.73, "r²SCAN-D4": 0.67, "B2GP-PLYP-D3(BJ)": 0.77, "CCSD(T)": 0.47}, {"member": "e⁻ + Se(SiH3) → Se + SiH3⁻", "ωB97M-V": 1.74, "PBE0-D3(BJ)": 1.86, "r²SCAN-D4": 1.88, "B2GP-PLYP-D3(BJ)": 1.88, "CCSD(T)": 1.71}, {"member": "e⁻ + Te(SiH3) → Te + SiH3⁻", "ωB97M-V": 1.24, "PBE0-D3(BJ)": 1.37, "r²SCAN-D4": 1.33, "B2GP-PLYP-D3(BJ)": 1.4, "CCSD(T)": 1.19}], "agreement": {"margin": 0.05, "all methods": {"on_each_member's_sign": {"agree": 17, "disagree": 0}, "on_each_pair's_order": {"agree": 111, "disagree": 5, "too_close_to_tell": 20}}, "PBE0-D3(BJ) against ωB97M-V": {"on_each_member's_sign": {"agree": 17, "disagree": 0}, "on_each_pair's_order": {"agree": 121, "disagree": 3, "too_close_to_tell": 12}, "mean_difference": 0.0853, "mean_absolute_difference_as_percent_of_the_mean_size": 9.7, "mean_absolute_difference_in_changes_between_members_as_percent_of_their_mean_size": 12.8}, "r²SCAN-D4 against ωB97M-V": {"on_each_member's_sign": {"agree": 17, "disagree": 0}, "on_each_pair's_order": {"agree": 121, "disagree": 2, "too_close_to_tell": 13}, "mean_difference": 0.0871, "mean_absolute_difference_as_percent_of_the_mean_size": 10.1, "mean_absolute_difference_in_changes_between_members_as_percent_of_their_mean_size": 18.1}, "B2GP-PLYP-D3(BJ) against ωB97M-V": {"on_each_member's_sign": {"agree": 17, "disagree": 0}, "on_each_pair's_order": {"agree": 122, "disagree": 0, "too_close_to_tell": 14}, "mean_difference": 0.147, "mean_absolute_difference_as_percent_of_the_mean_size": 13.8, "mean_absolute_difference_in_changes_between_members_as_percent_of_their_mean_size": 12.5}, "CCSD(T) against ωB97M-V": {"on_each_member's_sign": {"agree": 17, "disagree": 0}, "on_each_pair's_order": {"agree": 121, "disagree": 0, "too_close_to_tell": 15}, "mean_difference": -0.0165, "mean_absolute_difference_as_percent_of_the_mean_size": 4.9, "mean_absolute_difference_in_changes_between_members_as_percent_of_their_mean_size": 13.7}}}, {"quantity": "the threshold at 0 K of dissociative ionisation, in eV", "methods_and_checks": ["A threshold is the least energy that an electron has to bring for the parts at rest, with no barrier or resonance calculated, and a negative one means that the step gives out energy. Single points in PySCF, in a triple-zeta basis with diffuse functions (quadruple zeta for CCSD(T)), on ωB97X-D3(BJ) structures, with a shared spin–orbit shift and, unless the value is vertical, zero-point energy. A member may never have been made. Each ion has the lowest form that any start reached. Other isomers weren't searched for, and may lie lower. The check that follows covers only the members that are marked as within it. On 16 measured thresholds of dissociative ionisation (of halomethanes, three hydrides and three carbonyls), ωB97M-V is off by a mean of 0.25 eV (2.1%), which passes the limit of 3% that was set beforehand, as do its trends."], "members": [{"member": "e⁻ + Co(SiH3) → Co⁺ + SiH3 + 2 e⁻", "ωB97M-V": 9.92, "PBE0-D3(BJ)": 10.01, "r²SCAN-D4": 10.38, "B2GP-PLYP-D3(BJ)": 9.92, "CCSD(T)": 9.97}, {"member": "e⁻ + Rh(SiH3) → Rh⁺ + SiH3 + 2 e⁻", "note": "One determinant may give only part of the spin–orbit lowering of the free Rh⁺, so thresholds that produce it may be too high.", "ωB97M-V": 10.02, "PBE0-D3(BJ)": 10.31, "r²SCAN-D4": 10.57, "B2GP-PLYP-D3(BJ)": 10.23, "CCSD(T)": 10.28}, {"member": "e⁻ + Ir(SiH3) → Ir⁺ + SiH3 + 2 e⁻", "note": "The methods disagree on the spin of Ir⁺: the triplet is lower in ωB97M-V, by up to 0.13 eV. The relaxed Ir⁺ is taken as the quintet in every method.", "ωB97M-V": 11.9, "PBE0-D3(BJ)": 11.88, "r²SCAN-D4": 11.98, "B2GP-PLYP-D3(BJ)": 11.94, "CCSD(T)": 11.76}, {"member": "e⁻ + Zn(SiH3) → Zn⁺ + SiH3 + 2 e⁻", "ωB97M-V": 10.06, "PBE0-D3(BJ)": 9.98, "r²SCAN-D4": 10.12, "B2GP-PLYP-D3(BJ)": 9.88, "CCSD(T)": 9.95}, {"member": "e⁻ + B(SiH3) → B⁺ + SiH3 + 2 e⁻", "note": "B(SiH3) keeps 1 imaginary mode, of up to 205i cm⁻¹, which pushing the atoms that way didn't remove.", "ωB97M-V": 10.83, "PBE0-D3(BJ)": 11.11, "r²SCAN-D4": 11.27, "B2GP-PLYP-D3(BJ)": 10.88, "CCSD(T)": 10.76}, {"member": "e⁻ + Al(SiH3) → Al⁺ + SiH3 + 2 e⁻", "ωB97M-V": 8.13, "PBE0-D3(BJ)": 8.44, "r²SCAN-D4": 8.37, "B2GP-PLYP-D3(BJ)": 8.26, "CCSD(T)": 8.39}, {"member": "e⁻ + Ga(SiH3) → Ga⁺ + SiH3 + 2 e⁻", "ωB97M-V": 8.18, "PBE0-D3(BJ)": 8.27, "r²SCAN-D4": 8.3, "B2GP-PLYP-D3(BJ)": 8.21, "CCSD(T)": 8.22}, {"member": "e⁻ + In(SiH3) → In⁺ + SiH3 + 2 e⁻", "ωB97M-V": 7.83, "PBE0-D3(BJ)": 7.85, "r²SCAN-D4": 7.83, "B2GP-PLYP-D3(BJ)": 7.8, "CCSD(T)": 7.77}, {"member": "e⁻ + Si(SiH3) → Si⁺ + SiH3 + 2 e⁻", "ωB97M-V": 10.43, "PBE0-D3(BJ)": 10.71, "r²SCAN-D4": 10.7, "B2GP-PLYP-D3(BJ)": 10.46, "CCSD(T)": 10.59}, {"member": "e⁻ + Ge(SiH3) → Ge⁺ + SiH3 + 2 e⁻", "ωB97M-V": 10.02, "PBE0-D3(BJ)": 10.18, "r²SCAN-D4": 10.26, "B2GP-PLYP-D3(BJ)": 10.06, "CCSD(T)": 10.1}, {"member": "e⁻ + Sn(SiH3) → Sn⁺ + SiH3 + 2 e⁻", "ωB97M-V": 9.22, "PBE0-D3(BJ)": 9.32, "r²SCAN-D4": 9.34, "B2GP-PLYP-D3(BJ)": 9.24, "CCSD(T)": 9.25}, {"member": "e⁻ + P(SiH3) → P⁺ + SiH3 + 2 e⁻", "ωB97M-V": 12.97, "PBE0-D3(BJ)": 13.21, "r²SCAN-D4": 13.24, "B2GP-PLYP-D3(BJ)": 12.94, "CCSD(T)": 13.02}, {"member": "e⁻ + As(SiH3) → As⁺ + SiH3 + 2 e⁻", "note": "One determinant may give only part of the spin–orbit lowering of the free As⁺, so thresholds that produce it may be too high.", "ωB97M-V": 12.09, "PBE0-D3(BJ)": 12.29, "r²SCAN-D4": 12.41, "B2GP-PLYP-D3(BJ)": 12.09, "CCSD(T)": 12.1}, {"member": "e⁻ + Sb(SiH3) → Sb⁺ + SiH3 + 2 e⁻", "note": "One determinant may give only part of the spin–orbit lowering of the free Sb⁺, so thresholds that produce it may be too high.", "ωB97M-V": 10.83, "PBE0-D3(BJ)": 10.97, "r²SCAN-D4": 11.03, "B2GP-PLYP-D3(BJ)": 10.79, "CCSD(T)": 10.77}, {"member": "e⁻ + Bi(SiH3) → Bi⁺ + SiH3 + 2 e⁻", "note": "One determinant may give only part of the spin–orbit lowering of the free Bi⁺, so thresholds that produce it may be too high.", "ωB97M-V": 9.29, "PBE0-D3(BJ)": 9.4, "r²SCAN-D4": 9.42, "B2GP-PLYP-D3(BJ)": 9.24, "CCSD(T)": 9.15}, {"member": "e⁻ + Se(SiH3) → Se⁺ + SiH3 + 2 e⁻", "ωB97M-V": 12.9, "PBE0-D3(BJ)": 12.9, "r²SCAN-D4": 12.94, "B2GP-PLYP-D3(BJ)": 12.75, "CCSD(T)": 12.68}, {"member": "e⁻ + Te(SiH3) → Te⁺ + SiH3 + 2 e⁻", "ωB97M-V": 11.68, "PBE0-D3(BJ)": 11.68, "r²SCAN-D4": 11.63, "B2GP-PLYP-D3(BJ)": 11.53, "CCSD(T)": 11.43}], "agreement": {"margin": 0.05, "all methods": {"on_each_member's_sign": {"agree": 17, "disagree": 0}, "on_each_pair's_order": {"agree": 128, "disagree": 3, "too_close_to_tell": 5}}, "PBE0-D3(BJ) against ωB97M-V": {"on_each_member's_sign": {"agree": 17, "disagree": 0}, "on_each_pair's_order": {"agree": 130, "disagree": 0, "too_close_to_tell": 6}, "mean_difference": 0.13, "mean_absolute_difference_as_percent_of_the_mean_size": 1.4, "mean_absolute_difference_in_changes_between_members_as_percent_of_their_mean_size": 7.8}, "r²SCAN-D4 against ωB97M-V": {"on_each_member's_sign": {"agree": 17, "disagree": 0}, "on_each_pair's_order": {"agree": 129, "disagree": 2, "too_close_to_tell": 5}, "mean_difference": 0.205, "mean_absolute_difference_as_percent_of_the_mean_size": 2.0, "mean_absolute_difference_in_changes_between_members_as_percent_of_their_mean_size": 10.6}, "B2GP-PLYP-D3(BJ) against ωB97M-V": {"on_each_member's_sign": {"agree": 17, "disagree": 0}, "on_each_pair's_order": {"agree": 129, "disagree": 0, "too_close_to_tell": 7}, "mean_difference": -0.00471, "mean_absolute_difference_as_percent_of_the_mean_size": 0.7, "mean_absolute_difference_in_changes_between_members_as_percent_of_their_mean_size": 5.9}, "CCSD(T) against ωB97M-V": {"on_each_member's_sign": {"agree": 17, "disagree": 0}, "on_each_pair's_order": {"agree": 129, "disagree": 1, "too_close_to_tell": 6}, "mean_difference": -0.00647, "mean_absolute_difference_as_percent_of_the_mean_size": 1.1, "mean_absolute_difference_in_changes_between_members_as_percent_of_their_mean_size": 9.3}}}, {"quantity": "the threshold at 0 K of dissociative attachment, with the electron on what remains, in eV", "methods_and_checks": ["A threshold is the least energy that an electron has to bring for the parts at rest, with no barrier or resonance calculated, and a negative one means that the step gives out energy. Single points in PySCF, in a triple-zeta basis with diffuse functions (quadruple zeta for CCSD(T)), on ωB97X-D3(BJ) structures, with a shared spin–orbit shift and, unless the value is vertical, zero-point energy. A member may never have been made. Each ion has the lowest form that any start reached. Other isomers weren't searched for, and may lie lower. Thresholds of attachment aren't checked against measurements."], "members": [{"member": "e⁻ + Co(SiH3) → Co⁻ + SiH3", "ωB97M-V": 1.67, "PBE0-D3(BJ)": 1.52, "r²SCAN-D4": 1.5, "B2GP-PLYP-D3(BJ)": 1.64, "CCSD(T)": 1.51}, {"member": "e⁻ + Rh(SiH3) → Rh⁻ + SiH3", "note": "One determinant may give only part of the spin–orbit lowering of the free Rh⁻, so thresholds that produce it may be too high.", "ωB97M-V": 1.91, "PBE0-D3(BJ)": 1.88, "r²SCAN-D4": 1.85, "B2GP-PLYP-D3(BJ)": 1.86, "CCSD(T)": 1.71}, {"member": "e⁻ + Ir(SiH3) → Ir⁻ + SiH3", "ωB97M-V": 1.64, "PBE0-D3(BJ)": 1.61, "r²SCAN-D4": 1.55, "B2GP-PLYP-D3(BJ)": 1.63, "CCSD(T)": 1.43}, {"member": "e⁻ + B(SiH3) → B⁻ + SiH3", "note": "B(SiH3) keeps 1 imaginary mode, of up to 205i cm⁻¹, which pushing the atoms that way didn't remove.", "ωB97M-V": 2.26, "PBE0-D3(BJ)": 2.0, "r²SCAN-D4": 1.93, "B2GP-PLYP-D3(BJ)": 2.19, "CCSD(T)": 2.27}, {"member": "e⁻ + Al(SiH3) → Al⁻ + SiH3", "ωB97M-V": 2.15, "PBE0-D3(BJ)": 1.85, "r²SCAN-D4": 1.63, "B2GP-PLYP-D3(BJ)": 2.08, "CCSD(T)": 1.99}, {"member": "e⁻ + Ga(SiH3) → Ga⁻ + SiH3", "note": "One determinant may give only part of the spin–orbit lowering of the free Ga⁻, so thresholds that produce it may be too high.", "ωB97M-V": 2.09, "PBE0-D3(BJ)": 1.91, "r²SCAN-D4": 1.71, "B2GP-PLYP-D3(BJ)": 2.09, "CCSD(T)": 1.99}, {"member": "e⁻ + In(SiH3) → In⁻ + SiH3", "note": "One determinant may give only part of the spin–orbit lowering of the free In⁻, so thresholds that produce it may be too high.", "ωB97M-V": 1.83, "PBE0-D3(BJ)": 1.65, "r²SCAN-D4": 1.47, "B2GP-PLYP-D3(BJ)": 1.84, "CCSD(T)": 1.72}, {"member": "e⁻ + Si(SiH3) → Si⁻ + SiH3", "ωB97M-V": 1.26, "PBE0-D3(BJ)": 1.07, "r²SCAN-D4": 0.89, "B2GP-PLYP-D3(BJ)": 1.2, "CCSD(T)": 1.07}, {"member": "e⁻ + Ge(SiH3) → Ge⁻ + SiH3", "ωB97M-V": 1.2, "PBE0-D3(BJ)": 1.05, "r²SCAN-D4": 0.87, "B2GP-PLYP-D3(BJ)": 1.18, "CCSD(T)": 1.03}, {"member": "e⁻ + Sn(SiH3) → Sn⁻ + SiH3", "ωB97M-V": 1.07, "PBE0-D3(BJ)": 0.92, "r²SCAN-D4": 0.73, "B2GP-PLYP-D3(BJ)": 1.05, "CCSD(T)": 0.88}, {"member": "e⁻ + P(SiH3) → P⁻ + SiH3", "ωB97M-V": 1.94, "PBE0-D3(BJ)": 1.93, "r²SCAN-D4": 1.85, "B2GP-PLYP-D3(BJ)": 1.93, "CCSD(T)": 1.86}, {"member": "e⁻ + As(SiH3) → As⁻ + SiH3", "ωB97M-V": 1.68, "PBE0-D3(BJ)": 1.68, "r²SCAN-D4": 1.59, "B2GP-PLYP-D3(BJ)": 1.69, "CCSD(T)": 1.59}, {"member": "e⁻ + Sb(SiH3) → Sb⁻ + SiH3", "ωB97M-V": 1.18, "PBE0-D3(BJ)": 1.18, "r²SCAN-D4": 1.08, "B2GP-PLYP-D3(BJ)": 1.22, "CCSD(T)": 1.08}, {"member": "e⁻ + Bi(SiH3) → Bi⁻ + SiH3", "ωB97M-V": 0.93, "PBE0-D3(BJ)": 0.93, "r²SCAN-D4": 0.82, "B2GP-PLYP-D3(BJ)": 0.97, "CCSD(T)": 0.81}, {"member": "e⁻ + Se(SiH3) → Se⁻ + SiH3", "ωB97M-V": 1.21, "PBE0-D3(BJ)": 1.18, "r²SCAN-D4": 1.1, "B2GP-PLYP-D3(BJ)": 1.19, "CCSD(T)": 1.13}, {"member": "e⁻ + Te(SiH3) → Te⁻ + SiH3", "ωB97M-V": 0.78, "PBE0-D3(BJ)": 0.77, "r²SCAN-D4": 0.67, "B2GP-PLYP-D3(BJ)": 0.8, "CCSD(T)": 0.7}], "agreement": {"margin": 0.05, "all methods": {"on_each_member's_sign": {"agree": 16, "disagree": 0}, "on_each_pair's_order": {"agree": 98, "disagree": 10, "too_close_to_tell": 12}}, "PBE0-D3(BJ) against ωB97M-V": {"on_each_member's_sign": {"agree": 16, "disagree": 0}, "on_each_pair's_order": {"agree": 102, "disagree": 3, "too_close_to_tell": 15}, "mean_difference": -0.104, "mean_absolute_difference_as_percent_of_the_mean_size": 6.7, "mean_absolute_difference_in_changes_between_members_as_percent_of_their_mean_size": 21.0}, "r²SCAN-D4 against ωB97M-V": {"on_each_member's_sign": {"agree": 16, "disagree": 0}, "on_each_pair's_order": {"agree": 99, "disagree": 9, "too_close_to_tell": 12}, "mean_difference": -0.222, "mean_absolute_difference_as_percent_of_the_mean_size": 14.4, "mean_absolute_difference_in_changes_between_members_as_percent_of_their_mean_size": 30.1}, "B2GP-PLYP-D3(BJ) against ωB97M-V": {"on_each_member's_sign": {"agree": 16, "disagree": 0}, "on_each_pair's_order": {"agree": 108, "disagree": 0, "too_close_to_tell": 12}, "mean_difference": -0.015, "mean_absolute_difference_as_percent_of_the_mean_size": 1.9, "mean_absolute_difference_in_changes_between_members_as_percent_of_their_mean_size": 7.5}, "CCSD(T) against ωB97M-V": {"on_each_member's_sign": {"agree": 16, "disagree": 0}, "on_each_pair's_order": {"agree": 108, "disagree": 0, "too_close_to_tell": 12}, "mean_difference": -0.127, "mean_absolute_difference_as_percent_of_the_mean_size": 8.3, "mean_absolute_difference_in_changes_between_members_as_percent_of_their_mean_size": 12.4}}}]}